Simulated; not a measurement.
{"film": "amorphous InGaZnO₄", "defect": "one added H", "method": "Plane-wave PAW DFT in VASP 6.6.1, with the potentials In_d, Ga_d_GW, Zn, O and H, at 450 eV, in a periodic amorphous cell of about 72 metal atoms, made self-consistent at the one k-point (¼, ¼, ¼). Each run begins with a rough one in PBEsol, which in a charged cell gives a BRMIX warning, as it starts from neutral atoms. Every run is a single point at a structure that r²SCAN relaxed in our DFT code, in a cell that a learned potential had quenched. A defect's structure is a minimum from a search about one site. It needn't be the lowest there, nor its charge the stable one. The cell has one defect for about 100 O, and a uniform background cancels any charge. Its O are matched to the perfect film's by the least movement, which also names any vacant site, and a distance from the defect is from the nearest of that site and its H. r²SCAN and LAK are meta-GGAs, and HSE06 is a screened hybrid. A quadrupole coupling, as NMR sees it, is C_Q = eQV_zz/h, where V_zz is the largest principal value in size of the electric field gradient at the nucleus, with the atoms at rest and no spin. η is that tensor's asymmetry, from 0 to 1, and near 1 the sign of C_Q means little. Q is 2.85783 for ²H, −25.58 for ¹⁷O, 772 for ¹¹⁵In, 107 for ⁷¹Ga and 122 for ⁶⁷Zn, in mb (Pyykkö, Mol. Phys. 116, 1328, 2018), the last good to 8%. The cores are frozen, so their polarisation is left out. The atoms described are any H, any hydroxyl's O, the nearest metal to any H on metal and, where electrons are trapped, the nearby metal or pair of metals whose spheres gain most s electrons in r²SCAN. Beside an H, those must also match the metals that hold the electrons in our DFT code. If that leaves no O or no metal, the most changed one is added, which is that within 4 Å whose 1s level the defect moves most, up or down. In, Ga and Zn count as bonded to O within 2.65, 2.35 and 2.5 Å, and to H within 2.45, 2.2 and 2.25, and H to O within 1.3.", "film's_making": "The film is modelled by 8 cubic, periodic and stoichiometric cells of 168 atoms, with no surface and no hydrogen of their own. A learned potential cooled each from a melt, at 10 K/ps from 1,900 to 700 K, at no pressure. r²SCAN relaxed the cells to zero pressure, though a cube keeps a shear stress of about 1 GPa, and aged them: it put a vacancy (neutral, and +2) or a proton at each O, or a hydride beside each metal atom, relaxed, undid that and relaxed again, and kept any form that was over 0.04 eV lower with no O–O or metal–metal bond. A wider search can still find lower ones. A sputtered or ALD film isn't made so, and its structure may differ.", "known_errors": "Against PySCF's r²SCAN with all electrons in 11 small molecules, the gradients at In, Ga and Zn were on average 10 to 12% too small with the usual potentials, and 2 to 4% with semicore ones, which free the next s and p shells. With either they were about 4% too small at O, and 3% too large at H. In four cells of amorphous InGaZnO₄, semicore potentials raised In's by 10%, Ga's by 9% and Zn's by 4%. No value here is corrected for that. In five defects' cells with the usual potentials, a cutoff of 600 eV or four k-points moved an element's in r²SCAN by under 1% on average. No larger cell was tried, and no second code has repeated a film.", "lab_check": "Against seven measured couplings of Zn, Ga and O in crystalline oxides and hydroxides, r²SCAN's median miss was 20%, which misses our bar of 15%, LAK's 20% and HSE06's 18%. r²SCAN's were 20 to 26% too small at three Ga, 43% at the one Zn, and up to 17% too large at three O. With semicore potentials, which we tried afterwards, its median miss was 18%. We found none at In or H, or in a film.", "series": "Quadrupole couplings: added H atoms in amorphous InGaZnO₄", "cell": {"name": "cell 5, site 102", "atoms_with_no_defect": "In24 Ga24 Zn24 O96", "side_Å": 12.84, "film's_density_g/cm³": 5.84}, "charge": "−1", "hydrogen_is": "a hydroxyl", "atoms_within_4_Å_of_the_defect_or_described_below,_by_their_numbers_in_this_cell,_xyz_in_Å": "H 168: 0.00 0.00 0.00; O 93: -0.84 -0.40 -0.39; O 76: 1.34 0.72 0.33; Ga 42: -2.18 -0.14 0.90; Ga 44: -0.36 -2.32 -0.95; O 137: 1.49 -2.09 -0.34; Ga 28: 1.48 2.02 -0.97; In 2: -0.39 0.45 -2.78; Ga 29: 2.56 -0.75 -1.09; O 85: -1.32 -0.66 2.48; Ga 32: 1.91 0.79 2.08; O 109: -0.09 2.27 -1.89; O 162: 2.07 0.68 -2.18; O 102: -0.01 -1.60 -2.79; Zn 66: 0.16 -2.11 2.45; O 119: -0.79 -3.08 0.90; O 77: 1.86 -0.98 2.61; In 23: -0.59 2.92 1.73; O 112: -3.30 1.28 0.68; O 92: 0.79 1.74 3.17; O 129: -2.41 0.13 -2.92; O 100: -2.07 -2.84 -1.53; O 103: -3.46 -1.49 1.03; Zn 60: 2.94 -2.21 1.38", "about_this_form": ["In r²SCAN this form's highest filled level lies over the conduction edge or within 0.3 eV of it, so in a larger cell the band may take its electrons.", "Its H is bonded as at charge +1, and metals nearby trap the two further electrons. Except in Ga-rich films with no In, such forms nearly always lie over their site's form at +1 in HSE06, even with the Fermi level at the conduction edge."], "nuclei": [{"nucleus": "²H of atom 168", "is": "a hydroxyl's H", "neighbours_(and_how_many_O_each_metal_has)": "nearest O at 1.015 and 1.55 Å; its O has Ga at 1.88 Å (4 O), Ga at 2.06 Å (6 O), In at 2.57 Å (6 O)", "C_Q_MHz": {"r²SCAN": 0.158, "LAK": 0.154, "HSE06": 0.158}, "η": {"r²SCAN": 0.1, "LAK": 0.11, "HSE06": 0.1}}, {"nucleus": "¹⁷O of atom 93", "is": "a hydroxyl's O", "neighbours_(and_how_many_O_each_metal_has)": "Ga at 1.88 Å (4 O), Ga at 2.06 Å (6 O), In at 2.57 Å (6 O); H at 1.015 Å", "from_the_defect_Å": 1.01, "in_the_perfect_film": "Ga at 1.81 Å (4 O), Ga at 1.92 Å (6 O), In at 2.25 Å (5 O)", "moved_from_there_Å": 0.23, "in_the_perfect_film_in_r²SCAN": {"C_Q_MHz": 5.58, "η": 0.62}, "C_Q_MHz": {"r²SCAN": 4.6, "LAK": 4.57, "HSE06": 4.68}, "η": {"r²SCAN": 0.62, "LAK": 0.72, "HSE06": 0.6}}, {"nucleus": "¹¹⁵In of atom 23", "is": "a metal with a share of the trapped electrons", "neighbours": "O at 2.16, 2.23, 2.32 and 2.39 Å; nearest metal Ga at 3.30 Å", "from_the_defect_Å": 3.45, "in_the_perfect_film": "O at 2.11, 2.15, 2.16, 2.17, 2.27 and 2.56 Å; nearest metal Ga at 3.10 Å", "moved_from_there_Å": 0.18, "s_electrons_gained_in_r²SCAN": 0.25, "in_the_perfect_film_in_r²SCAN": {"C_Q_MHz": 141, "η": 0.68}, "C_Q_MHz": {"r²SCAN": -216, "LAK": -226, "HSE06": -240}, "η": {"r²SCAN": 0.21, "LAK": 0.19, "HSE06": 0.19}}], "other_atoms_within_4_Å": {"columns": "the atom (and its neighbours), its distance from the defect in Å, C_Q in MHz in the perfect film in r²SCAN, the same here in r²SCAN, LAK and HSE06, and η here in r²SCAN", "rows": ["O 76 (Ga2, was InGa2) 1.56 5.73 -3.62 -3.45 -3.83 0.55", "Ga 42 (4 O) 2.37 17.3 16.4 16.3 16.9 0.79", "Ga 44 (6 O) 2.54 -8.8 -17.8 -18.1 -18.4 0.77", "O 137 (InGa2Zn) 2.59 2.06 2.39 2.29 2.41 0.54", "Ga 28 (4 O) 2.68 11.6 20.7 20.8 21.5 0.79", "In 2 (6 O, was 5 O) 2.84 -177 -200 -199 -213 0.39", "Ga 29 (4 O) 2.88 16.8 18.5 18.7 19.0 0.90", "O 85 (InGaZn2) 2.89 -2.88 -2.82 -2.68 -2.95 0.62", "Ga 32 (4 O) 2.93 -15.1 14.2 14.2 14.6 0.31", "O 109 (In2Ga) 2.96 5.39 5.40 4.93 5.72 0.14", "O 162 (InGa2Zn, was Ga2Zn) 3.08 3.40 -1.77 -1.72 -1.85 0.68", "O 102 (In2GaZn) 3.21 1.72 2.08 1.93 2.19 0.92", "Zn 66 (5 O) 3.24 11.1 10.6 10.9 10.7 0.20", "O 119 (Ga2Zn2) 3.31 -1.63 -1.54 -1.47 -1.60 0.98", "O 77 (GaZn3) 3.35 -4.02 -3.27 -3.14 -3.36 0.40", "O 112 (In2Ga) 3.60 4.25 4.39 4.12 4.62 0.98", "O 92 (In3Ga) 3.70 -2.23 -2.48 -2.34 -2.72 0.37", "O 129 (In2Zn) 3.79 4.87 4.76 4.28 5.05 0.46", "O 100 (InGaZn) 3.84 3.11 4.12 3.76 4.35 0.61", "O 103 (InGaZn2) 3.91 -2.93 -2.79 -2.59 -2.96 0.87", "Zn 60 (6 O) 3.93 16.0 20.2 20.8 20.4 0.47"]}, "run_times": ["r²SCAN ground state, with core levels and field gradients, in VASP, 2 runs (168 to 169 atoms): 502 to 1,102 s each on 16 vCPUs (AMD EPYC).", "LAK ground state, with core levels and field gradients, in VASP (169 atoms): 1,079 s on 16 vCPUs (Intel Xeon).", "HSE06 ground state, with core levels and field gradients, in VASP (169 atoms): 3,357 s on 16 vCPUs (AMD EPYC)."]}